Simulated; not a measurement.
{"formula": "Cs2EuTa6Cl18", "space_group": "R-3", "property": "relaxed structure and formation energy", "method": {"name": "r²SCAN+rVV10", "program": "dft"}, "notes": ["A learned potential took the relaxation's first steps, and DFT finished it. No distortion of lower symmetry was looked for, except any that an order of spins or orbitals brings, so the crystal may be unstable against one.", "The values with spin–orbit coupling rest on a further run, with no atom moved and the spins started along c. All the others leave it out.", "The hull is built from a list of measured and predicted phases of these elements, in the same method. Most of those were relaxed by a learned potential and then loosely by DFT, which in a few left the potential's cell as it was.", "In our tests the cohesive energies of 22 transition metals missed by 0.4 eV per atom on average, and a compound carries its elements' errors in proportion.", "A label such as Cl1 counts that element's sites, in the structure's order.", "Our list of phases has no other structure of this formula, so none was compared.", "r²SCAN can make the volume of a compound of divalent Eu 5% too small.", "Its two gaps alone don't show whether spin–orbit coupling has inverted the bands.", "With spin–orbit coupling a gap in r²SCAN+rVV10 is usually too narrow, unless the bands are inverted, so it needn't be nearer the real one than the gap without.", "r²SCAN+rVV10 can choose the wrong magnetic order, or give one to a crystal that really has none."], "caution": "Some of these results are doubtful; see the notes after them.", "structure": {"cell": {"a": 9.422, "c": 26.05}, "sites": [["Cs", "6c", 0, 0, 0.2766], ["Eu", "3a", 0, 0, 0], ["Ta", "18f", 0.0358, 0.1917, 0.5449], ["Cl", "18f", 0.025, 0.2578, 0.9366], ["Cl", "18f", 0.0425, 0.2296, 0.3921], ["Cl", "18f", 0.0601, 0.2523, 0.166]], "relaxed_in": "r²SCAN+rVV10", "before_relaxation": {"source": "a guess, made by putting other elements into another crystal's structure, and relaxing or resizing it with learned potentials", "space_group": "R-3", "cell": {"a": 9.567, "c": 26.232}, "sites": [["Cs", "6c", 0, 0, 0.2756], ["Eu", "3a", 0, 0, 0], ["Ta", "18f", 0.0409, 0.1911, 0.5446], ["Cl", "18f", 0.0147, 0.2486, 0.9368], ["Cl", "18f", 0.0482, 0.228, 0.3928], ["Cl", "18f", 0.055, 0.2604, 0.166]]}}, "values": {"formation_energy_eV_per_atom": -1.874, "energy_above_hull_meV_per_atom": 0, "cohesive_energy_eV_per_atom": 4.75, "band_gap_eV": 0.22, "gap_is_direct": true, "least_direct_gap_eV": 0.22, "density_g_per_cm3": 5.33, "volume_Å3_per_atom": 24.72, "magnetic_order": "ferromagnetic", "kind_of_order_is_decided_in_this_method": false, "net_moment_μB_per_formula_unit": 7.0, "formation_energy_with_spin_orbit_eV_per_atom": -1.87, "band_gap_with_spin_orbit_eV": 0.09, "dimensions_of_bonding": 3, "is_polar": false, "nearest_neighbours_Å": {"Ta–Cl": 2.46, "Eu–Cl": 2.85, "Cs–Cl": 3.48}, "neighbours": {"Cs": "12 Cl at 3.48 to 3.63 Å [CsCl₁₂ anticuboctahedron]", "Eu": "6 Cl at 2.85 Å [EuCl₆ octahedron]", "Ta": "5 Cl at 2.46 to 2.61 Å and 4 Ta (2 at 2.87 and 2 at 2.88 Å)", "Cl1": "1 Ta at 2.61 Å, 1 Eu at 2.85 Å and 1 Cs at 3.48 Å", "Cl2": "2 Ta at 2.47 and 2.48 Å (71° apart) and 2 Cs at 3.61 and 3.63 Å", "Cl3": "2 Ta at 2.46 Å (71° apart) and 1 Cs at 3.60 Å"}, "lowest_mixture_of_other_formulas": [{"formula": "CsEuTa6Cl18", "space_group": "P-31c", "share_of_atoms": 0.581, "formation_energy_eV_per_atom": -1.828, "structure_is_from": "the Materials Project"}, {"formula": "Cs2Ta3Cl9", "space_group": "C2/m", "share_of_atoms": 0.362, "formation_energy_eV_per_atom": -1.828, "structure_is_by_analogy": true}, {"formula": "Eu6Cl13", "space_group": "C2/c", "share_of_atoms": 0.047, "formation_energy_eV_per_atom": -2.831, "structure_is_by_analogy": true}, {"formula": "Ta", "space_group": "P-42_1m", "share_of_atoms": 0.011, "formation_energy_eV_per_atom": -0.005, "lies_below_the_elements_reference": true, "structure_is_from": "the Materials Project"}], "energy_above_that_mixture_meV_per_atom": -18}, "notes_on_the_results": {"notes": ["Through its 6 Cl, Eu shares corners with 6 Ta. Through its 5 Cl, Ta shares corners with 1 Eu and 4 Ta (Ta–Cl–Ta 71°). That count leaves out Cs.", "The formation energy is relative to bcc Cs, distorted bcc Eu (antiferromagnetic in r²SCAN+rVV10), bcc Ta and Cl₂ molecules.", "The magnetic order is undecided, since the lowest states are too close to rank with confidence. The spins lie 9.4 Å or more apart and hardly couple, so they would be paramagnetic at all but the lowest temperatures.", "The band gap is direct, at the zone-boundary point k = (0, 0, 1.5). Both edges of the gap belong to the majority spin. The valence bands are as high at the zone-boundary point k = (0.5, 0, 0.5), to within 0.01 eV. r²SCAN puts europium's filled 4f states too high, so the real gap may be much wider than r²SCAN's. Here k is in the reciprocal axes of the conventional cell."], "on_the_method": {"known_error": "On compounds with a large volume per atom in our tests, it missed measured formation enthalpies by 0.06 eV per atom and volumes by 1.7% on average. Its competing phases and elements may have used any of our builds. Put on one zero, their energies agreed within 0.13 meV per atom in nine of ten, but about one magnetic run in fifty ended in another state."}}, "run_times": {"relaxation_and_ground_state": ["The learned potential PET-OMat, first guess at the structure, which DFT may not use (27 atoms): 15 s on 4 vCPUs (Intel Xeon).", "r²SCAN+rVV10 single point, 9 runs (spin-polarised): from 10 s (27 atoms, 4×4×4 k-mesh) to 2.4 min (54 atoms, 32 k-points, light settings) on 16 vCPUs, summing to 7.6 min.", "r²SCAN+rVV10 relaxation (27 atoms, 3×3×3 k-mesh, spin-polarised, 6 steps): 34 s on 16 vCPUs (Intel Xeon).", "r²SCAN+rVV10 single point with band energies, 3 runs (27 atoms, spin-polarised): from 25 s (4×4×4 k-mesh, bands at 12 k-points) to 84 s (4×4×4 k-mesh, bands at 36 k-points) on 16 vCPUs (Intel Xeon), summing to 2.3 min.", "r²SCAN+rVV10+SOC single point with band energies, 2 runs (27 atoms, 25 k-points): 20 s (with a search for the band edges over many further k-points) and 21 s (bands at 11 k-points) on 16 vCPUs (AMD EPYC).", "Together these used 3.0 vCPU-hours."]}}